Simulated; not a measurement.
{"formula": "Zn2SnSiN4", "space_group": "Pmn2_1", "property": "Bader charges", "method": {"name": "r²SCAN, with Bader's analysis of the density", "program": "our DFT code", "known_error": "In our tests on over 100 crystals, our DFT code's and VASP's mean charges of an element differed by 0.01 e in the median, and by about 0.3 e at most, in perchlorates, where our DFT code's match a calculation with all the electrons."}, "notes": ["A Bader charge is not an oxidation state: in a salt it's usually smaller, and in an alloy it also counts how the atoms share the space.", "Our own script averages the atoms' charges, and gives any maximum of the density on a bond between two like atoms of a non-metal or metalloid to those atoms.", "The values leave out spin–orbit coupling.", "The remaining notes are on the crystal's structure and ground state.", "The gap in r²SCAN is typically 20 to 30% too narrow, by our tests."], "structure": {"cell": {"a": 6.348, "b": 5.623, "c": 5.256}, "sites": [["Zn", "4b", 0.2486, 0.1654, 0], ["Sn", "2a", 0, 0.347, 0.5001], ["Si", "2a", 0, 0.6733, 0.0013], ["N", "2a", 0, 0.3771, 0.8934], ["N", "2a", 0, 0.6765, 0.3331], ["N", "4b", 0.2246, 0.8224, 0.8881]], "relaxed_in": "r²SCAN", "starting_structure": "a calculated one from the Alexandria database"}, "values": {"mean_charges_e": {"Zn": 1.12, "Sn": 2.06, "Si": 3.15, "N": -1.86}, "mean_basin_volumes_Å3": {"Zn": 10.6, "Sn": 13.2, "Si": 3.3, "N": 14.1}}, "ground_state": {"method": "r²SCAN", "program": "our DFT code", "energy_above_hull_meV_per_atom": 21, "magnetic_order": "none"}, "run_times": {"this_property": ["Our DFT code, r²SCAN single point with Bader charges (16 atoms, 200 k-points): 41 s on 4 vCPUs (Intel Xeon)."]}}